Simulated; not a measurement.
{"formula": "Ag2CdSiTeS3", "space_group": "Cm", "property": "quasiparticle band gap", "method": {"name": "G₀W₀ from r²SCAN with the DFT code's correction for the incomplete basis, without phonons or spin–orbit coupling, but for the values that name the coupling", "program": "The DFT code, with the basis correction from", "known_error": "In our tests on 29 compounds of Ag, G₀W₀ from r²SCAN with the basis correction and the self-energy's diagonal alone missed 16 measured band gaps by 0.2 eV on average (by 7% in the median) and by 0.4 at worst, and was too wide in 4 and too narrow in 12. It lay from 0.27 eV below to 0.70 eV above the 13 measured optical gaps, which excitons can lower, and differed from them by 9% in the median. Spin–orbit coupling was included in those tests."}, "notes": ["For the gap with spin–orbit coupling, each band edge is moved as the coupling moves it in r²SCAN.", "Coordinates of k are in the reciprocal axes of the conventional cell."], "values": {"band_gap_eV": 1.74, "gap_type": "indirect", "valence_top_at": "near k = (0.75, 0, −0.17)", "conduction_bottom_at": "Γ", "least_direct_gap_eV": 1.95, "least_direct_gap_at": "Γ", "numerical_error_eV": 0.25, "quasiparticle_weight_at_valence_top": 0.77, "quasiparticle_weight_at_conduction_bottom": 0.8, "gap_between_the_same_states_in_r²SCAN_eV": 0.96, "gap_between_the_same_states_with_bare_exchange_eV": 7.2, "band_gap_with_spin_orbit_eV": 1.73, "least_direct_gap_with_spin_orbit_eV": 1.93}, "structure": {"cell": {"a": 8.236, "b": 7.94, "c": 7.135, "beta": 123.92}, "sites": [["Ag", "4b", 0, 0.2085, 0], ["Cd", "2a", 0.4714, 0, 0.4702], ["Si", "2a", 0.9532, 0, 0.4617], ["Te", "2a", 0.3198, 0, 0.7367], ["S", "2a", 0.8454, 0, 0.6725], ["S", "4b", 0.3625, 0.2832, 0.2453]], "relaxed_in": "r²SCAN", "starting_structure": "a calculated one from the Open Quantum Materials Database"}, "ground_state": {"method": "r²SCAN", "program": "dft", "energy_above_hull_meV_per_atom": 72, "band_gap_eV": 0.96, "band_gap_with_spin_orbit_eV": 0.95, "magnetic_order": "none"}, "notes_on_the_results": {"notes": ["On 72 k-points, with the screening and the empty bands cut off at 100 eV, G₀W₀'s gap is an unconverged 1.54 eV between the final edge states. Extrapolating the mesh, from 32 and 72 points, changes that by 0.00 eV. The DFT code's own correction for the incomplete basis, taken from two further runs on that finer mesh, one without it and one with it and with the program's own choice of bands and screening cutoff, changes it by +0.19 eV. An edge lies between the mesh's points, where the correction is interpolated. The numerical error is about ±0.25 eV, mostly from the basis. The basis's share of that error isn't measured for this crystal, but is taken as 40% of the correction, and at least 0.25 eV.", "The compact d levels of Ag converge very slowly with the basis in GW, so where they form a band edge, the gap rests on the DFT code's correction for that basis, and may be off by a few tenths of an eV.", "Spin–orbit coupling changes r²SCAN's gap by under 0.02 eV.", "As is usual, this G₀W₀ takes only the self-energy's diagonal, and linearises the quasiparticle equation. The weights Z are from the runs without the basis correction.", "The DFT code gives the quasiparticle levels and their correction for the basis, and our own scripts extrapolate them in k-points and interpolate them onto a denser mesh of k-points."]}, "run_times": {"this_property": ["G₀W₀@r²SCAN quasiparticle energies with their ground state, 2 runs (8 atoms, 488 bands, 100 eV screening cutoff): 21 s (32 k-points) and 37 s (72 k-points) on 16 vCPUs (AMD EPYC).", "r²SCAN single point with band energies, 2 runs (8 atoms, 128 k-points): 13 s (bands at 3 k-points) and 16 s (bands at 30 k-points) on 4 vCPUs (AMD EPYC).", "G₀W₀@r²SCAN quasiparticle energies without the basis correction, with their ground state (8 atoms, 72 k-points, 488 bands, 100 eV screening cutoff): 6.0 min on 4 vCPUs (Intel Xeon).", "G₀W₀@r²SCAN quasiparticle energies with the basis correction, with their ground state (8 atoms, 72 k-points, 298 bands, 100 eV screening cutoff): 6.2 min on 4 vCPUs (Intel Xeon).", "r²SCAN+SOC single point with band energies (8 atoms, 75 k-points, with a search for the band edges over many further k-points): 19 s on 16 vCPUs (AMD EPYC).", "Together these used 71 vCPU-minutes."]}}